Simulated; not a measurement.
{"formula": "MgTi", "space_group": "Cmme", "property": "orbital make-up of the electronic states", "method": {"name": "r²SCAN, with Löwdin's projections of the states", "program": "our DFT code", "known_error": "In our tests on 61 crystals, our DFT code and VASP agreed within 0.05 eV on a centre and 1 point on a share nine times in ten, but another choice of orbitals often changes a share by 10 to 60% of itself, and typically moves a centre by 0.1 eV, or by 0.3 for an early metal's d and 0.7 for a metal's p."}, "notes": ["Our DFT code projects the states on free atoms' orbitals, made orthogonal by Löwdin's method, and our own script averages over energy, so counts and shares are approximate.", "A shell's centre is the mean energy of the middle 80% of its filled states, over all its element's atoms, and its marks are the means around their 10% and 90% points. Its count includes its share of the bonds, so a formally empty shell has one too.", "Energies are from the Fermi level, and states are counted down to −17 eV. A shell may have gaps between its marks, so its centre is a mean and needn't be a level. Weight in a distant band can pull a mark far out, and the centre too.", "Densities of states are of both spins, and are converged to about 5%, except beside narrow peaks and in dips. Those at the Fermi level are averaged over about 0.1 eV, so beside a steep edge they take in its tail.", "The rest of the states lies in shells that aren't named, such as most elements' outer s, or in no orbital, as between the atoms. Most metals' empty p shells aren't projected on, so their neighbours' counts and shares take in part of that weight."], "caution": "The crystal's structure or ground state is in some doubt; see the notes after the results.", "structure": {"cell": {"a": 4.03, "b": 4.128, "c": 9.349}, "sites": [["Mg", "4g", 0, 0.25, 0.1343], ["Ti", "4g", 0, 0.25, 0.6036]], "relaxed_in": "r²SCAN", "starting_structure": "a calculated one from the Alexandria database"}, "values": {"filled_shells": {"Ti 3d": {"electrons_per_atom": 3.0, "centre_eV": -1.41, "lower_mark_eV": -2.5, "upper_mark_eV": -0.5}}, "states_at_the_fermi_level_per_eV_per_atom": 0.5, "mean_states_per_eV_per_atom_in_ranges_from_the_fermi_level": {"−1.5 to 0 eV": 0.85, "−0.3 to 0 eV": 0.31, "0 to 0.3 eV": 0.72, "0 to 1.5 eV": 1.25}, "shares_at_the_fermi_level_percent": {"Ti 3d": 76, "the rest": 24}, "states_at_the_fermi_level_per_eV_per_atom_of_its_element": {"Ti 3d": 0.77}}, "ground_state": {"method": "r²SCAN", "program": "our DFT code", "energy_above_hull_meV_per_atom": 28, "magnetic_order": "none"}, "notes_on_the_results": {"notes": ["Within 1.5 eV of the Fermi level the density of states, per eV and atom and averaged over about 0.1 eV, is highest (1.70) at +1.15 eV. Within 1.5 eV of the Fermi level it is lowest (0.25) at −0.20 eV.", "The remaining notes are on the crystal's structure and ground state.", "Learned potentials relaxed some other structures of this formula and put them higher, and DFT didn't calculate them, so one may still be lower."]}, "run_times": {"this_property": ["Our DFT code, r²SCAN single point with density of states (4 atoms, 576 k-points, 3,703-point k-mesh for the density of states): 31 s on 4 vCPUs (AMD EPYC)."]}}